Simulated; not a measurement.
{"formula": "Ca3AsCl3", "space_group": "Pm-3m", "property": "point defect", "of": {"defect": "As vacancy"}, "method": {"name": "DD-RSH-CAM supercell at one k-point, with the atoms held where r²SCAN+rVV10 left them after a search in PBEsol, and corrected for its size", "program": "VASP 6.6.1, with our DFT code for the band gap and the permittivities, and pydefect 0.10.1 for the correction", "known_error": "Seven anion vacancies' levels were 0.2 eV from measured ones on average."}, "notes": ["The remaining notes are on the crystal's structure and ground state.", "The gap in r²SCAN+rVV10 is typically 20 to 30% too narrow, by our tests."], "caution": "Some of these results are doubtful; see the notes after them.", "structure": {"cell": {"a": 5.716}, "sites": [["Ca", "3c", 0, 0.5, 0.5], ["As", "1b", 0.5, 0.5, 0.5], ["Cl", "3d", 0.5, 0, 0]], "relaxed_in": "r²SCAN+rVV10", "starting_structure": "a calculated one from the Materials Project"}, "values": {"host_band_gap_eV": 3.67, "stable_charges": [2, 1, 0], "further_charges_may_be_stable": true, "transition_levels": [{"charges": "+2/+1", "above_valence_band_eV": 0.9, "below_conduction_band_eV": 2.77}, {"charges": "+1/0", "above_valence_band_eV": null, "below_conduction_band_eV": null}]}, "ground_state": {"method": "r²SCAN+rVV10", "program": "our DFT code", "energy_above_hull_meV_per_atom": 0, "magnetic_order": "none"}, "notes_on_the_results": {"notes": ["Charges from +3 to −1 were calculated, in a supercell of 56 atoms whose images lie 11.4 Å apart. There, at one k-point, VASP relaxed eleven defect structures with PBEsol, and then, with r²SCAN+rVV10, the best at each charge that the defect held. A relaxation stops, often at its first step in the second functional, once it is predicted to gain under 4 meV more in the first or 8 meV in the second, and that gain is counted. One that runs out of steps may have up to 50 meV left. The size correction (after Kumagai and Oba) uses a static permittivity of 9.4.", "VASP then ran DD-RSH-CAM on five of the defect's structures and on the perfect cell, with the atoms held. Those are the states that were stable in r²SCAN or might become so, and the hybrid hasn't tested any other charge. The valence-band top is the perfect cell's highest level, moved by r²SCAN's step from its k-point to the true top, and the gap of 3.7 eV is DD-RSH-CAM's by our DFT code. DD-RSH-CAM's share of exact exchange falls from 100% at short range to 24% at long range, which is the inverse of the crystal's electronic permittivity, and is half way between at 0.4 Å.", "A carrier that is widely spread in r²SCAN isn't shown to be localised in the hybrid. In so small a cell its exchange with itself and the size correction then make its level too deep, so that isn't settled.", "As the Fermi level rises through the gap, the defect's charge goes from +2 to +1, then 0. (+2/+1) lies 0.90 eV above the valence-band top and 2.77 eV below the conduction-band bottom. (+1/0) isn't settled, and came out 3.10 eV above the valence-band top and 0.57 eV below the conduction-band bottom. No negative state was found to be stable in the gap (though the crossing (0/−1) lies only 0.28 eV inside the conduction band).", "Counting from the valence-band top, the study from r²SCAN+rVV10's energies, in HSE06's gap of 2.7 eV, has (+2/+1) at 0.49 eV; (+1/0) not settled. That puts (+2/+1) 2.24 eV below HSE06's conduction-band bottom.", "At a charge of +2, with one unpaired electron and 58% of the atoms' spin on six Ca, its 6 nearest Ca (at first 2.86 Å away) move about 0.1 Å outwards. At a charge of +1, its 6 nearest Ca (at first 2.86 Å away) move by under 0.05 Å on average. At a charge of 0, with one unpaired electron and 72% of the atoms' spin on six Ca, its 6 nearest Ca (at first 2.86 Å away) move by under 0.05 Å on average.", "At a charge of 0 the structure wasn't relaxed in the hybrid, and may spread the electron too far in so polar a crystal, so its level may be deeper.", "The study in r²SCAN has these doubts, which the hybrid hasn't tested. With the Fermi level at the valence-band top, Cl on As's site and a distant vacancy of Cl together cost 1.6 eV less, so there this vacancy may turn into such a pair."]}, "run_times": {"this_property": ["Our DFT code, r²SCAN DFPT permittivity and Born charges with their ground state (7 atoms, 5×5×5 k-mesh, 6×6×6 k-mesh for the field's response in a reduced basis): 2.2 min on 4 vCPUs (Intel Xeon).", "Our DFT code, RPA@r²SCAN dielectric matrix at one q-point with its ground state (7 atoms, 4 k-points, 779 empty bands, 150 eV screening cutoff): 16 s on 16 vCPUs (AMD EPYC).", "Our DFT code, DD-RSH-CAM single point (7 atoms, 54 k-points): 12 s on 16 vCPUs (AMD EPYC).", "Our DFT code, r²SCAN single point, 2 runs (7 atoms): 3 s (54 k-points) and 5 s (256 k-points) on 4 vCPUs (Intel Xeon).", "Our DFT code, r²SCAN single point with band energies, 3 runs (7 atoms): from 3 s (54 k-points, bands at 3 k-points) to 6 s (54 k-points, bands at 36 k-points) on 4 vCPUs (Intel Xeon), summing to 13 s.", "Our DFT code, HSE06 single point (7 atoms, 54 k-points): 40 s on 16 vCPUs (Intel Xeon).", "Our DFT code, r²SCAN DFPT Γ-point phonons, permittivity and Born charges with their ground state (7 atoms, 5×5×5 k-mesh, 6×6×6 k-mesh for the field's response in a reduced basis): 52 s on 16 vCPUs (Intel Xeon).", "pydefect, finite-size charge corrections, 20 runs: 2 to 4 s each on 4 vCPUs (AMD EPYC), summing to 48 s.", "Its runs, timed or not, include those on the perfect crystal, and the semilocal search for the defect's structures."]}}